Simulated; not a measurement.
{"step": "CHCC* → CCC* + H*", "face": "θ-CuAl₂(101)", "about": "Part of a network of reactions for the thermal atomic layer deposition of CuAl2 on itself. The slab was cut from the crystal at rev-vdW-DF2's lattice (a = 6.044, c = 4.870 Å), and is 6.3 Å thick, with its lowest 42% of atoms held and Al and Cu outermost. In rev-vdW-DF2 its surface energy is 20% above that of the lowest face that was tried, (001), at chemical potentials midway between those of the film's equilibria with its two neighbouring solids. In rev-vdW-DF2's tests of this slab with Cl, CO and an adatom, a finer k-mesh than the energies' moved an energy of adsorption by up to 0.03 eV (2.5%), a wider cell (where the site was the same) by 0.01 eV (1.1%), and more held layers by 0.11 eV (10.4%), where the percentages are of those energies' mean size. By rev-vdW-DF2's static energies this ending would take up more Al even at the film's Al-poor limit, so a lone fragment here binds to a face that would probably be partly covered. The film is taken to be this form of the crystal, though it may grow in another, or be amorphous.", "method": "Plane-wave PAW DFT in our DFT code. rev-vdW-DF2 made the structures and vibrations, from starts that learned potentials proposed, and r²SCAN+rVV10, optB88-vdW and RPBE are single points on those structures. optB88-vdW is close kin to rev-vdW-DF2, so their agreement shows little, and RPBE has no dispersion, so it binds large fragments too weakly. A star marks what is adsorbed. Each fragment is alone in its cell on a clean face, where a film that grows is crowded and rough. Energies are electronic, with no zero-point energy unless they say so. The slab is Al48Cu24, with its lowest 30 atoms held, in a cell of 1.41 nm² by 22.5 Å, with a dipole correction. Its k-mesh is 2×2 shifted for structures and 3×3 shifted for energies, which are extrapolated from a Gaussian smearing of 0.2 eV. Each energy had a search for lower electronic states. rev-vdW-DF2's also tested for a magnet, and the other methods have spin only where it found one. Wavenumbers are with the slab held still, so by the reduced mass the stretch of a bond to one of its atoms is too low, by up to about half where that atom is much the lighter. Reactants and products are each at their lowest found, and apart, from runs that aren't among those timed here. Atoms count as bonded within 1.22 times the sum of their covalent radii plus 0.1 Å, and hollows of different stacking aren't told apart.", "search": "The learned potential PET-MAD began 18 scans and 40 guesses with the bonds half made, and refined the lowest, which it also tried at 24 other places. Another learned potential climbed from 32 copies of the lowest tops. DFT tried 3 of the lowest paths, and a lower one may exist. Moves between sites and conformers are taken to be faster than the step. One calculator jumped between all these structures, which is the likely cause of any warning on its trajectory's energy.", "known_errors": ["Against 15 barriers of small molecules on Ru, Rh, Ir and NiAl, derived from measurements (three are those of functionals that match molecular beams, one of them RPBE), the mean absolute error was 0.41 eV (46% of the mean size) in rev-vdW-DF2, 0.50 (55%) in r²SCAN+rVV10, 0.35 (39%) in optB88-vdW and 0.16 (18%) in RPBE. On average rev-vdW-DF2 put the 7 from the gas 0.56 eV (77%) too low, the 5 splittings on the surface 0.29 eV (31%) too low and the 3 recombinations 0.28 eV (22%) too high. In rev-vdW-DF2, 29 differences between them of over 0.2 eV (0.87 on average) were 58% off, and 86% had the right sign. So rev-vdW-DF2 missed our pass mark (0.2 eV and 25%, with differences under 50% off and 85% right in sign). RPBE met it. Trends between faces are barely tested. No measured case had a halogen, a precursor or a large ligand, or was on Mo or a silicide.", "A random 162 steps were searched again on PET-MAD alone, about three times as hard and from another seed. In rev-vdW-DF2 its top was over 0.1 eV lower (about 14% of a typical barrier) in 24, and that much higher in 11. Only 10 of the lower ones were converged saddles that lead to the products, and those were at most 0.5 eV lower.", "As a test of the program alone, VASP made r²SCAN+rVV10 single points on the same structures for 1099 steps of smaller fragments without spin. Its barriers differed from our DFT code's by a mean 0.004 eV (0.6% of their mean size), and by at most 0.03."], "outcome": "The top is a saddle that was converged on DFT's forces, with a negative curvature along its mode. DFT relaxations from its two sides gave the structures before and after it. Those could stop at 0.05 eV/Å, so either may be a shelf and no true minimum.", "top_above_the_reactants_eV": {"rev-vdW-DF2": 1.65, "r²SCAN+rVV10": 1.69, "optB88-vdW": 1.66, "RPBE": 1.72, "range": "0.07 eV, 4% of their mean size (0.04 eV without RPBE)"}, "reaction_energy_eV": {"rev-vdW-DF2": 0.69, "r²SCAN+rVV10": 0.61, "optB88-vdW": 0.66, "RPBE": 0.7, "range": "0.09 eV, 14% of their mean size (0.08 eV without RPBE)", "signs": "agree"}, "rates": {"about": "By transition-state theory, at kT/h over the highest in free energy of the top and the two sides, with no tunnelling, diffusion or count of equivalent paths. Where two fragments meet, a constant is per site, and is to be multiplied by both coverages. The adsorbate's atoms vibrate harmonically on a rigid slab, with imaginary modes and those under 50 cm⁻¹ raised to that, which understates the entropy of what is loosely bound.", "°C": [200, 300, 400], "forward": {"rev-vdW-DF2_zero_point_change_to_the_top_eV": -0.15, "rev-vdW-DF2_prefactor_over_the_top_at_300_°C_per_s": "7.5e+12", "log10_rate_constant_per_s": {"rev-vdW-DF2": [-3.1, -0.3, 1.7], "r²SCAN+rVV10": [-3.6, -0.6, 1.4], "optB88-vdW": [-3.2, -0.4, 1.6], "RPBE": [-3.9, -0.9, 1.2], "range": [0.8, 0.6, 0.5], "range_without_RPBE": [0.5, 0.3, 0.3]}}, "backward": {"rev-vdW-DF2_zero_point_change_to_the_top_eV": -0.05, "rev-vdW-DF2_prefactor_over_the_top_at_300_°C_per_s": "1.0e+13", "log10_rate_constant_per_s": {"rev-vdW-DF2": [3.3, 5.0, 6.3], "r²SCAN+rVV10": [2.0, 4.0, 5.4], "optB88-vdW": [2.9, 4.7, 6.0], "RPBE": [2.6, 4.5, 5.8], "range": [1.3, 1.0, 0.9], "range_without_RPBE": [1.3, 1.0, 0.9]}}}, "in_rev-vdW-DF2": {"apart": {"CHCC*": "C to 3 Al; C to 1 Al; C to 1 Al and 1 Cu", "CCC*": "C to 3 Al; C to 1 Al; C to 1 Al and 1 Cu", "H*": "H to 1 Al and 1 Cu"}, "along_the_path": {"before": {"eV_against_the_top_on_the_structures_mesh": -1.67, "parting_C3–H4_Å": 1.09, "bonded": "C to 3 Al; C to 1 Al; C to 1 Al and 1 Cu"}, "top": {"eV_against_the_top_on_the_structures_mesh": 0.0, "parting_C3–H4_Å": 1.69, "bonded": "C to 3 Al; C to 1 Al and 1 Cu (×2); H to 1 Cu"}, "after": {"eV_against_the_top_on_the_structures_mesh": -0.68, "parting_C3–H4_Å": 2.92, "bonded": "C to 3 Al; C to 1 Al; C to 1 Al and 1 Cu; H to 1 Al and 1 Cu"}}, "at_the_top": {"bonds_to_the_slab_Å": {"C1–Al(s)": [2.01, 2.02, 2.12], "C2–Cu(s)": [2.3], "C2–Al(s)": [2.52], "C3–Al(s)": [1.98], "C3–Cu(s)": [2.2], "H4–Cu(s)": [1.61]}, "own_bonds_Å": {"C1–C2": 1.37, "C2–C3": 1.3}, "bader_charge_e": -2.91, "bader_charges_e": {"C1": -1.59, "C2": -0.46, "C3": -0.61, "H4": -0.24}, "work_function_eV": {"clean": 4.6, "with_it": 4.72}, "d_band_centre_of_the_bonded_atoms_when_clean_eV": -3.3, "largest_move_of_a_slab_atom_Å": 0.94, "wavenumbers_cm-1": "1130i 257 277 311 349 456 491 565 600 1086 1446 1655", "structure_Å": "C1 0.00 0.00 0.11; C2 1.17 0.36 0.72; C3 2.19 1.04 1.17; H4 3.80 0.59 0.87; Al(s) 0.90 -0.23 -1.79; Al(s) -1.24 1.52 -0.33; Al(s) -1.07 -1.71 -0.02; Cu(s) 3.13 -0.42 -0.18; Al(s) 2.03 2.61 -0.02"}}, "notes_on_the_results": {"doubts": ["CHCC* moves an atom of the slab by 0.82 Å, so it doesn't simply lie on the face as that was cut.", "CCC* moves an atom of the slab by 0.89 Å, so it doesn't simply lie on the face as that was cut.", "The top moves an atom of the slab by 0.94 Å, so it doesn't simply lie on the face as that was cut."]}, "run_times": ["a search for a fragment's poses with the learned potential PET-MAD (76 atoms): 557 s on 16 vCPUs (Intel Xeon).", "a search for a step's saddles with the learned potential PET-MAD (76 atoms): 989 s on 16 vCPUs (AMD EPYC).", "rev-vdW-DF2 search for a saddle and its ends in our DFT code, with the learned potential PET-MAD choosing the steps (76 atoms): 1,750 s on 16 vCPUs (Intel Xeon).", "rev-vdW-DF2 relaxation of a slab in our DFT code (72 atoms): 53 s on 16 vCPUs (Intel Xeon).", "rev-vdW-DF2 single point on a slab in our DFT code, with a search for lower electronic states, 3 runs (72 to 76 atoms): 18 to 276 s each on 16 vCPUs (AMD EPYC, Intel Xeon).", "r²SCAN+rVV10 single point on a slab in our DFT code, with a search for lower electronic states, 2 runs (72 to 76 atoms): 147 to 152 s each on 16 vCPUs (AMD EPYC, Intel Xeon).", "optB88-vdW single point on a slab in our DFT code, with a search for lower electronic states, 2 runs (72 to 76 atoms): 28 to 129 s each on 16 vCPUs (AMD EPYC, Intel Xeon).", "RPBE single point on a slab in our DFT code, with a search for lower electronic states, 2 runs (72 to 76 atoms): 21 to 35 s each on 16 vCPUs (AMD EPYC).", "searches for saddles and their ends with a learned potential, and not DFT (76 atoms): 5 s on one shared H100.", "rev-vdW-DF2 force constants of an adsorbate by finite differences in our DFT code (76 atoms): 288 s on 16 vCPUs (AMD EPYC)."]}